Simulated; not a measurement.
{"formula": "Ni4Fe4PdS8", "space_group": "F-43m", "property": "band gap", "method": {"name": "HSE06, without phonons or spin–orbit coupling", "program": "dft", "known_error": "In our tests HSE06 left no gap in two magnets that are measured to have one of about 1 eV or more."}, "notes": ["The calculation keeps the crystal's symmetry, so it could miss a gap that needs orbitals or charges to order, or atoms to pair.", "The remaining notes are on the crystal's structure and ground state.", "r²SCAN can give a metal moments that are too large, or that the real one lacks, and can choose the wrong order."], "caution": "The crystal's structure or ground state is in some doubt; see the notes after the results.", "values": {"band_gap_eV": 0.0}, "structure": {"cell": {"a": 10.3}, "sites": [["Ni", "16e", 0.3722, 0.3722, 0.3722], ["Fe", "16e", 0.6236, 0.6236, 0.6236], ["Pd", "4a", 0, 0, 0], ["S", "4c", 0.25, 0.25, 0.25], ["S", "4d", 0.75, 0.75, 0.75], ["S", "24f", 0.247, 0, 0]], "relaxed_in": "r²SCAN", "starting_structure": "a calculated one from the Alexandria database"}, "ground_state": {"method": "r²SCAN", "program": "dft", "energy_above_hull_meV_per_atom": 7, "band_gap_eV": 0.0, "magnetic_order": "antiferromagnetic"}, "notes_on_the_results": {"notes": ["The remaining notes are on the crystal's structure and ground state.", "In its magnetic order, a distortion strains the crystal by up to 0.9% and shifts atoms by up to 0.07 Å, which is averaged out in the structure that is given."]}, "run_times": {"this_property": ["HSE06 single point with band energies (17 atoms, 75 k-points, bands at 11 k-points, spin-polarised): 6.3 min on 16 vCPUs (Intel Xeon).", "HSE06 single point with band energies (17 atoms, 75 k-points, bands at 14 k-points, spin-polarised): 4.0 min on 32 vCPUs (AMD EPYC).", "PBEsol+U single point, 6 runs (17 atoms, 2×2×2 k-mesh, spin-polarised): 10 to 15 s each on 4 vCPUs (AMD EPYC), summing to 73 s.", "PBEsol+U search for the lowest filling of the orbitals (17 atoms, 2×2×2 k-mesh, spin-polarised, light settings): 2.6 min on 4 vCPUs (AMD EPYC).", "Together these used 4.1 vCPU-hours."]}}